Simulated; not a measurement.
{"formula": "Y2Ni3Zn", "space_group": "P6_3/mmc", "property": "plasma frequency and Fermi velocity", "method": {"name": "r²SCAN", "program": "The DFT code and BoltzTraP2 26.3.1", "known_error": "In our tests on 28 metals, its plasma frequencies missed the measured ones by 13% in the median and were mostly too high, most of all in the magnets Fe and FeSn, at 1.7 and 2.6 times the measured."}, "notes": ["BoltzTraP2 interpolated the bands from 585 irreducible k-points. The sums over the Fermi surface are at 300 K, without spin–orbit coupling. The plasma frequency is Drude's, unscreened. All electrons are taken to have one mean free path λ, which isn't calculated. Correlations that make electrons heavier are left out."], "values": {"plasma_frequency_eV": 3.54, "rms_fermi_velocity_1e5_m_per_s": 3.77, "resistivity_times_mean_free_path_1e-16_ohm_m2": 15.7, "lowest_plasma_frequency_eV": 2.89, "highest_plasma_frequency_eV": 4.56, "resistivity_times_mean_free_path_along_best_axis_1e-16_ohm_m2": 10.2, "resistivity_times_mean_free_path_along_worst_axis_1e-16_ohm_m2": 21.5}, "structure": {"cell": {"a": 5.213, "c": 8.103}, "sites": [["Y", "4f", "1/3", "2/3", 0.0598], ["Ni", "6h", 0.8329, 0.6658, 0.25], ["Zn", "2a", 0, 0, 0]], "relaxed_in": "r²SCAN", "starting_structure": "a calculated one from the Alexandria database"}, "ground_state": {"method": "r²SCAN", "program": "dft", "energy_above_hull_meV_per_atom": 44, "magnetic_order": "none"}, "notes_on_the_results": {"notes": ["The plasma frequency is 2.89 eV in the ab plane and 4.56 along c, with a root mean square of 3.54. On their own k-mesh, these sums have 0.53 states per eV and atom at the Fermi level.", "The resistivity times λ is 21.5 × 10⁻¹⁶ Ω m² in the ab plane and 10.2 along c, with a harmonic mean of 15.7."]}, "run_times": {"this_property": ["r²SCAN single point with band energies (12 atoms, 320 k-points, bands at 48 k-points): 19 s on 4 vCPUs (AMD EPYC).", "r²SCAN single point with band energies, 6 runs (12 atoms, 320 k-points): from 9 s (bands at 105 k-points) to 43 s (bands at 320 k-points) on 16 vCPUs, summing to 2.2 min.", "BoltzTraP2, band interpolation and Boltzmann transport, 4 runs (12 atoms, 12 bands): from 4 s (48 irreducible k-points) to 6 s (585 irreducible k-points) on 4 vCPUs (Intel Xeon), summing to 18 s.", "Together these used 37 vCPU-minutes."]}}